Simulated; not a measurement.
{"formula": "Sr2Y2Ge2O", "space_group": "I4/mmm", "property": "relaxed structure and formation energy", "method": {"name": "r²SCAN", "program": "dft", "known_error": "On alloys and other crystals with few anions or none in our tests, it missed measured formation enthalpies by 0.05 eV per atom and volumes by 1.5% on average. Its competing phases and elements may have used one too. Put on one zero, their energies agreed within 0.13 meV per atom in nine of ten, but about one magnetic run in fifty ended in another state."}, "notes": ["A learned potential took the relaxation's first steps, and DFT finished it. No distortion of lower symmetry was looked for, except any that an order of spins or orbitals brings, so the crystal may be unstable against one.", "The hull is built from a list of measured and predicted phases of these elements, in the same method. Most of those were relaxed by a learned potential and then loosely by DFT, which in a few left the potential's cell as it was.", "In our tests the cohesive energies of 22 transition metals missed by 0.4 eV per atom on average, and a compound carries its elements' errors in proportion.", "Our list of phases has no other structure of this formula, so none was compared."], "caution": "Some of these results are doubtful; see the notes after them.", "values": {"formation_energy_eV_per_atom": -1.57, "energy_above_hull_meV_per_atom": 0, "cohesive_energy_eV_per_atom": 4.77, "band_gap_eV": 0.0, "states_at_fermi_level_per_eV_per_atom": 0.09, "unenhanced_sommerfeld_coefficient_mJ_per_K2_per_mol_of_atoms": 0.2, "density_g_per_cm3": 4.79, "volume_Å3_per_atom": 25.47, "magnetic_order": "none", "dimensions_of_bonding": 3, "is_polar": false, "nearest_neighbours_Å": {"Y–O": 2.32, "Sr–O": 2.9, "Y–Ge": 3.09}, "neighbours": {"Sr": "1 O at 2.90 Å and 5 Ge (1 at 3.33 and 4 at 3.40 Å)", "Y": "2 O at 2.32 Å (180° apart), 4 Ge at 3.09 Å and 4 Y at 3.28 Å", "Ge": "4 Y at 3.09 Å and 5 Sr (1 at 3.33 and 4 at 3.40 Å)", "O": "4 Y at 2.32 Å and 2 Sr at 2.90 Å [OY₄Sr₂ octahedron, uneven bonds]"}, "shortest_distances_of_other_pairs_Å": {"Sr–Y": 3.72}, "lowest_mixture_of_other_formulas": [{"formula": "Sr2Ge", "space_group": "Pnma", "share_of_atoms": 0.429, "formation_energy_eV_per_atom": -0.649, "structure_is_from": "the Materials Project"}, {"formula": "Y4Ge3", "space_group": "I-43d", "share_of_atoms": 0.333, "formation_energy_eV_per_atom": -1.013, "structure_is_by_analogy": true}, {"formula": "Y2O3", "space_group": "Ia-3", "share_of_atoms": 0.238, "formation_energy_eV_per_atom": -3.871, "structure_is_from": "the Materials Project"}], "energy_above_that_mixture_meV_per_atom": -33}, "structure": {"cell": {"a": 4.645, "c": 16.532}, "sites": [["Sr", "4e", 0, 0, 0.1755], ["Y", "4c", 0, 0.5, 0], ["Ge", "4e", 0, 0, 0.3767], ["O", "2a", 0, 0, 0]], "relaxed_in": "r²SCAN", "before_relaxation": {"source": "a guess, made by putting other elements into another crystal's structure, and relaxing or resizing it with learned potentials", "space_group": "I4/mmm", "cell": {"a": 4.674, "c": 16.398}, "sites": [["Sr", "4e", 0, 0, 0.1746], ["Y", "4c", 0, 0.5, 0], ["Ge", "4e", 0, 0, 0.3779], ["O", "2a", 0, 0, 0]]}}, "notes_on_the_results": {"notes": ["The states at the Fermi level are averaged over about 0.1 eV. Its bands overlap so little that this average may be what gives it most of them, so they and the Sommerfeld coefficient are only rough.", "The formation energy is relative to fcc Sr (ferromagnetic in r²SCAN, unlike the real metal; the moments lower it by about 8 meV per atom), hcp Y (ferromagnetic in r²SCAN, unlike the real metal; the moments lower it by about 40 meV per atom), diamond Ge and O₂ molecules.", "The relaxed crystal is itself among the listed phases, one built by analogy with a form of Sr₂Sc₂Ge₂O.", "No moments survive from a start with parallel spins.", "It has no gap, as the valence and conduction bands overlap, by at least 0.19 eV.", "Its bands, in r²SCAN, touch or overlap only slightly, and that functional can close a real gap."]}, "run_times": {"relaxation_and_ground_state": ["The learned potential PET-MAD, first guess at the structure, which DFT may not use (7 atoms): 7 s on 4 vCPUs (Intel Xeon).", "r²SCAN single point, 4 runs (7 atoms): from 8 s (243 k-points, light settings) to 22 s (243 k-points, spin-polarised, light settings) on 4 vCPUs (AMD EPYC), summing to 53 s.", "r²SCAN relaxation (7 atoms, 243 k-points, 5 steps): 20 s on 4 vCPUs (AMD EPYC).", "r²SCAN single point with band energies, 2 runs (7 atoms, 243 k-points): 9 s (bands at 17 k-points) and 27 s (bands at 127 k-points) on 4 vCPUs (AMD EPYC).", "r²SCAN single point with band energies (7 atoms, 243 k-points, bands at 388 k-points): 10 s on 16 vCPUs (AMD EPYC).", "Together these used 10 vCPU-minutes."]}}